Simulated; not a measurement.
{"formula": "LaBr3", "space_group": "P6_3/m", "property": "relaxed structure and ground state", "method": {"name": "RPBE", "program": "dft", "in_general": "The crystal is relaxed with density functional theory in a plane-wave PAW code, using RPBE, a GGA functional, with spin. DFT starts from a learned potential's guess (PET-MAD or PET-OMat) where that lies near the starting structure, and from the starting structure too where the guess goes far. A few collinear magnetic orders are tried wherever a moment survives, and the relaxation keeps the starting symmetry unless such an order lowers it. All this is at 0 K, for perfectly ordered crystals, without zero-point energy, spin–orbit coupling, a Hubbard U or long-range dispersion forces."}, "structure": {"cell": {"a": 11.997, "c": 4.077}, "sites": [["La", "2c", "1/3", "2/3", 0.25], ["Br", "6h", 0.4658, 0.1742, 0.25]], "relaxed_in": "RPBE", "starting_structure": "a measured one from the Crystallography Open Database", "before_relaxation": {"space_group": "P6_3/m", "cell": {"a": 7.965, "c": 4.512}, "sites": [["La", "2c", "1/3", "2/3", 0.25], ["Br", "6h", 0.3851, 0.0863, 0.25]]}}, "values": {"volume_Å3_per_atom": 63.52, "density_g_per_cm3": 2.47, "formation_energy_eV_per_atom": -1.996, "band_gap_eV": 3.41, "least_direct_gap_eV": 3.41, "magnetic_order": "none"}, "measured": ["The calculation began from the structure of COD 1540318 (Krämer et al., Zeitschrift für anorganische und allgemeine Chemie 575, 61, 1989)."], "notes_on_the_results": {"notes": ["Relaxed LaBr₃: space group P6_3/m, 8 atoms in the primitive cell, 63.52 Å³ per atom, 2.47 g/cm³", "Neighbours: La has 6 Br at 3.00 Å [LaBr₆ trigonal prism]. Br has 2 La at 3.00 Å (86° apart).", "The strongest bonds, judged by their lengths, form chains, and the shortest contact between those is Br–Br at 5.07 Å.", "DFT ends in this structure from a learned potential's guess, which lay near the starting structure.", "Formation energy: −1.996 eV per atom, from double hcp La (space group P6_3/mmc) and solid Br₂ (space group Cmce).", "Magnetism: no moments survive from a start with parallel spins.", "Band gap (RPBE): 3.41 eV, direct, at A. The conduction bands are as low at a point near k = (0, 0, 0.33), to within 0.01 eV. Here k is in the reciprocal axes of the conventional cell."]}, "run_times": {"this_calculation": ["RPBE single point (8 atoms, 45 k-points, spin-polarised): 8 s on 4 vCPUs (Intel Xeon).", "RPBE relaxation, 2 runs (8 atoms): 7 s (24 k-points, 2 steps) and 23 s (45 k-points, 17 steps) on 4 vCPUs (Intel Xeon).", "RPBE relaxation (8 atoms, 144 k-points, 2 steps): 6 s on 16 vCPUs (AMD EPYC).", "RPBE single point with band energies, 2 runs (8 atoms, 24 k-points): 5 s (bands at 9 k-points) and 32 s (bands at 38 k-points) on 4 vCPUs (Intel Xeon).", "Together these used 6.6 vCPU-minutes."]}}